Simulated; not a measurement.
{"formula": "Tl2Sn(BO3)2", "space_group": "R-3m", "property": "refractive index and optical absorption", "method": {"name": "r²SCAN+rVV10 by independent particles, moved to HSE06's gap, without excitons, local fields, phonons or spin–orbit coupling", "program": "dft", "known_error": "In our tests on 54 crystals with direct gaps over 1.2 eV, it missed the refractive index measured below the gap by 3% on average, while Abbe numbers were about a quarter too high, and absorption near the edge was often only half the measured."}, "notes": ["Local fields, which are strong in a molecule or a molecular ion, would lower the index most along its bonds, and can halve the birefringence. If p, d or f levels of Tl form a band edge, spin–orbit coupling mixes them, which can brighten a weak or forbidden transition, though not one that parity forbids.", "The remaining notes are on the crystal's structure and ground state.", "The gap in r²SCAN+rVV10 is typically 20 to 30% too narrow, by our tests."], "caution": "The crystal's structure or ground state is in some doubt; see the notes after the results.", "structure": {"cell": {"a": 5.202, "c": 19.374}, "sites": [["Tl", "6c", 0, 0, 0.2101], ["Sn", "3a", 0, 0, 0], ["B", "6c", 0, 0, 0.3928], ["O", "18h", 0.1524, 0.8476, 0.6035]], "relaxed_in": "r²SCAN+rVV10", "starting_structure": "a calculated one from the Alexandria database"}, "values": {"refractive_index_at_long_wavelengths": 1.98, "electronic_permittivity": 3.93, "refractive_index_at_589_nm": 2.03, "refractive_index_at_589_nm_by_polarisation": {"across c": 2.07, "along c": 1.96}, "birefringence_at_long_wavelengths": 0.097, "birefringence_at_589_nm": 0.108, "abbe_number": 29, "onset_of_direct_absorption_at_1_per_μm_eV": 5.32, "onset_above_band_gap_eV": 0.66, "onset_of_direct_absorption_at_10_per_μm_eV": 5.36, "direct_absorption_at_589_nm_per_μm": 0, "efficiency_of_an_ideal_solar_cell_0.5_μm_thick_by_direct_absorption_percent": 0.0}, "ground_state": {"method": "r²SCAN+rVV10", "program": "dft", "energy_above_hull_meV_per_atom": 37, "magnetic_order": "none"}, "notes_on_the_results": {"notes": ["Every transition is moved up by 1.16 eV, which makes the least direct gap 4.76 eV, as in HSE06. The band gap in HSE06 is 4.66 eV, and without phonons nothing is absorbed between the two.", "The transition across r²SCAN+rVV10's least direct gap, at Γ, is forbidden or nearly so: its Kane energy 2|p|²/m is under 0.01 eV. The first transition at that point whose mean Kane energy is 1 eV or more lies 1.68 eV higher.", "Direct absorption that is under 1 per μm, but can still matter in a thick piece, begins at the least direct gap of 4.76 eV.", "The polarisations' onsets lie close together: their spread, from where one reaches 1 per μm to where all do, is 0.03 eV.", "Up to 12 eV, the mean ε₂, smoothed by 0.1 eV, has peaks of 6.7 at 6.6 eV, 3.6 at 8.1 eV, 3.5 at 9.1 eV and 3.7 at 10.7 eV.", "The onsets share the error of HSE06's gap. In our tests on crystals other than halides to which it gave 4 to 6 eV, HSE06 missed 14 measured band gaps by 0.4 eV on average, nearly always too narrow, and 28 edges of absorption by as much, either way.", "The remaining notes are on the crystal's structure and ground state.", "The crystal's strongest bonds, judged by their lengths, formed layers before its relaxation, and now form a three-dimensional network."]}, "run_times": {"this_property": ["HSE06 single point with band energies (11 atoms, 36 k-points, bands at 3 k-points): 13 s on 16 vCPUs (Intel Xeon).", "r²SCAN+rVV10 single point with independent-particle optics (11 atoms, 128 k-points, 75 bands, k·p interpolation between the k-points): 35 s on 4 vCPUs (Intel Xeon).", "r²SCAN+rVV10 single point with independent-particle optics (11 atoms, 128 k-points, 1 k-point for the optics, 20 empty bands): 19 s on 4 vCPUs (Intel Xeon).", "Together these used 7.1 vCPU-minutes."]}}